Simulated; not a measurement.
{"formula": "RhPtIn2", "space_group": "P4/mmm", "property": "relaxed structure and formation energy", "method": {"name": "r²SCAN", "program": "our DFT code", "known_error": "On alloys and other crystals with few anions or none in our tests, it missed measured formation enthalpies by 0.05 eV per atom and volumes by 1.5% on average. Its competing phases and elements may have used any of our builds. Put on one zero, their energies agreed within 0.13 meV per atom in nine of ten, but about one magnetic run in fifty ended in another state."}, "notes": ["A learned potential took the relaxation's first steps, and DFT finished it. No distortion of lower symmetry was looked for, except any that an order of spins or orbitals brings, so the crystal may be unstable against one.", "The values with spin–orbit coupling rest on a further run, with no atom moved. All the others leave it out. In our tests on six compounds, our DFT code and VASP differed by 0.01 eV per atom on average in the coupling's effect on the formation energy.", "The hull is built from a list of measured and predicted phases of these elements, in the same method. Most of those were relaxed by a learned potential and then loosely by DFT, which in a few left the potential's cell as it was.", "In our tests the cohesive energies of 22 transition metals missed by 0.4 eV per atom on average, and a compound carries its elements' errors in proportion.", "The states at the Fermi level are averaged over about 0.1 eV.", "The formation energy is relative to fcc Rh, fcc Pt and tetragonal In.", "Our list of phases has no other structure of this formula, so none was compared."], "caution": "Some of these results are doubtful; see the notes after them.", "structure": {"cell": {"a": 3.353, "c": 6.074}, "sites": [["Pt", "1a", 0, 0, 0], ["Rh", "1b", 0, 0, 0.5], ["In", "2h", 0.5, 0.5, 0.2548]], "relaxed_in": "r²SCAN", "before_relaxation": {"source": "a guess, made by putting other elements into a structure that a learned potential had relaxed, and scaling its cell", "space_group": "P4/mmm", "cell": {"a": 3.306, "c": 6.537}, "sites": [["Pt", "1a", 0, 0, 0], ["Rh", "1b", 0, 0, 0.5], ["In", "2h", 0.5, 0.5, 0.239]]}}, "values": {"formation_energy_eV_per_atom": -0.489, "energy_above_hull_meV_per_atom": 82, "cohesive_energy_eV_per_atom": 4.47, "band_gap_eV": 0.0, "states_at_fermi_level_per_eV_per_atom": 0.37, "unenhanced_sommerfeld_coefficient_mJ_per_K2_per_mol_of_atoms": 0.87, "density_g_per_cm3": 12.83, "volume_Å3_per_atom": 17.07, "magnetic_order": "none", "formation_energy_with_spin_orbit_eV_per_atom": -0.467, "band_gap_with_spin_orbit_eV": 0.0, "states_at_fermi_level_with_spin_orbit_per_eV_per_atom": 0.37, "dimensions_of_bonding": 3, "is_polar": false, "nearest_neighbours_Å": {"Rh–In": 2.8, "Pt–In": 2.83}, "neighbours": {"Pt": "8 In at 2.83 Å and 2 Rh at 3.04 Å", "Rh": "8 In at 2.80 Å and 2 Pt at 3.04 Å", "In": "4 Rh at 2.80 Å, 4 Pt at 2.83 Å and 2 In at 2.98 and 3.10 Å"}, "shortest_distances_of_other_pairs_Å": {"Pt–Pt": 3.35, "Rh–Rh": 3.35}, "lowest_mixture_of_other_formulas": [{"formula": "PtIn", "space_group": "P6_3/mmc", "share_of_atoms": 0.5, "formation_energy_eV_per_atom": -0.626, "structure_is_from": "OQMD"}, {"formula": "RhIn", "space_group": "Pm-3m", "share_of_atoms": 0.5, "formation_energy_eV_per_atom": -0.515, "structure_is_from": "the Materials Project"}], "energy_above_that_mixture_meV_per_atom": 82}, "notes_on_the_results": {"notes": ["In a separate calculation of its elastic constants at 0 K, a strain lowered the structure's energy, so it came out mechanically unstable. These values are for it undistorted.", "No lower state came from starting with parallel or opposed spins."]}, "run_times": {"relaxation_and_ground_state": ["The learned potential PET-MAD, first guess at the structure, which DFT may not use (4 atoms): 10 s on 4 vCPUs (AMD EPYC).", "Our DFT code, r²SCAN single point, 10 runs: from 4 s (4 atoms, 512 k-points, light settings) to 15 s (8 atoms, 256 k-points, spin-polarised, light settings) on 4 vCPUs (AMD EPYC), summing to 82 s.", "Our DFT code, r²SCAN relaxation (4 atoms, 512 k-points, 7 steps): 10 s on 4 vCPUs (AMD EPYC).", "Our DFT code, r²SCAN relaxation (4 atoms, 3,072 k-points, 5 steps): 10 s on 16 vCPUs (AMD EPYC).", "Our DFT code, r²SCAN single point with band energies (4 atoms, 648 k-points, bands at 288 k-points): 8 s on 4 vCPUs (AMD EPYC).", "Our DFT code, r²SCAN single point with density of states (4 atoms, 2,000 k-points): 15 s on 4 vCPUs (AMD EPYC).", "Our DFT code, r²SCAN+SOC single point with density of states (4 atoms, 2,000 k-points): 13 s on 16 vCPUs (AMD EPYC).", "Together these used 14 vCPU-minutes."]}}